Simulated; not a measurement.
{"material": "amorphous SiO₂/largely crystalline HfO₂ with an oxide layer of 75% Tc and 25% Ge", "family": "dipole layers between amorphous silica and largely crystalline hafnia", "design": {"dopant": "Ge", "codopant": "Tc", "share": 75}, "added_cations_1e14_per_cm2": {"Ge": 1.81, "Tc": 5.44}, "method": "Learned potentials made this structure. NEP89 quenched the two films, and PET-MAD relaxed them, and then, with every mass set to 25 u, melted the middle of the stack at 5000 K, held it at 3200 K for 4.5 ps, cooled it to 1400 K in 9 ps and then to 100 K, and relaxed it. r²SCAN at 500 eV (PAW, Γ point, dipole correction) then relaxed it for up to 12 steps, towards 0.12 eV/Å. Atoms tagged 0 stayed where the potentials put them, and those tagged 2 moved as one body. The undoped stacks' and crystalline oxides' values were calculated beforehand in the DFT code, with the same PAW files. A threshold shift is the vacuum step of a blank, which is the same stack with a layer of HfO₂, less this stack's. In trials with Tc alone, no chain of bonds joined the silica to the hafnia in 8 of 11 cells. The shift of such a cell is that of two separate faces with the oxide between them, and not of a bonded gate stack.", "check_against_measurements": "This method missed its check: for six elements, differences between mean shifts were 0.32 V off, where 0.25 was allowed and predicting no change gives 0.44. That supports a large change's direction, and not its size. The other quantities are unchecked. No measured shift was compared for Ge. No measured shift was compared for Tc.", "limits": "There is no silicon channel, gate metal or fixed charge, and the layer was put at the interface by hand. The potentials have no explicit long-range electrostatics. PET-MAD's energies favour large dipoles more than r²SCAN's do, so it probably exaggerates differences between layers. The slab's free faces can set its gap. The melt's height is fixed by an assumed volume for each oxide, which the added thickness mostly repeats.", "note": "This is one small glass. Its step scatters from glass to glass by 0.6 to 1.2 V, depending on the layer, so only the mean of many is a prediction. A state's shares are as the DFT code divides it among the atoms, and another division would give other shares.", "zero_of_the_shifts": "The blank only adds HfO₂ to HfO₂, which should shift nothing, yet its vacuum step lies 0.26 ± 0.05 V from that of the stack with no layer, for an unknown cause. So the zero of these shifts is unsure by about that much, and those from the blank were mostly more negative than the measured ones.", "r2SCAN": {"vacuum_step_hafnia_less_silica_eV": -1.664, "slab_gap_eV": 1.32, "highest_filled_state_shares": {"O": 0.95, "Si": 0.0, "Hf": 0.05, "Tc": 0.0, "Ge": 0.0}, "lowest_empty_state_shares": {"O": 0.48, "Si": 0.0, "Hf": 0.01, "Tc": 0.51, "Ge": 0.0}, "threshold_shift_V": 0.868, "largest_force_left_eV_per_angstrom": 0.538, "dopants": {"Ge": {"effective_coordination_number": 4.43, "oxygen_bond_angstrom": 1.786, "share_of_its_oxygens_on_Si": 0.0, "share_of_its_oxygens_on_Hf": 1.0}, "Tc": {"effective_coordination_number": 3.96, "oxygen_bond_angstrom": 1.733, "share_of_its_oxygens_on_Si": 0.0, "share_of_its_oxygens_on_Hf": 0.35}}, "Si_O_Si_bridges": 48, "oxygens_on_one_Si": 0, "O_O_bonds": 0}, "structure_from_the_learned_potentials": {"cell_angstrom": [10.5, 10.5, 32.0], "elements": "O Si O O Si O O O Si O O O Si Si O O Si O O Si Si Si O O O O O O O Si Si O O Si O Si Si O Si O O O O O O O Si O O Si O Si O Si O Si O O O Si O O O Si O O Si Si O O O O O O Hf O O Hf O Hf O Hf O O Hf O O O O O O Hf O O Hf Hf O O Hf O Hf O O O O O O Hf Hf Hf O Hf O Hf Hf O Hf O O O O Hf O O O Hf Hf O O Hf O O O Hf O O Hf O O O Hf O O O O O O O O O O Tc O Tc O O O Tc Ge O O O O O Tc O Ge Tc O O O O O O O O Tc", "tags": "111010011110011110000000011011011100110100001000111110100110100100001011222122221211212122112121111122112111112221121122112212211222121112221221111111111111111111111111111111111", "positions_angstrom": [[0.407, 8.413, 12.573], [9.713, 9.451, 12.197], [5.982, 6.194, 9.268], [5.727, 4.44, 7.503], [4.114, 8.177, 11.875], [9.86, 3.636, 6.103], [4.069, 10.345, 7.842], [7.534, 7.864, 10.623], [0.706, 1.55, 12.044], [6.854, 3.898, 9.885], [5.62, 8.015, 12.543], [3.89, 1.062, 5.499], [5.192, 7.603, 6.287], [6.162, 1.166, 11.041], [0.962, 4.644, 10.128], [3.242, 5.717, 9.27], [1.637, 5.957, 9.419], [2.062, 2.992, 5.852], [9.553, 6.292, 6.261], [6.739, 4.906, 8.66], [4.602, 10.347, 6.296], [10.162, 10.208, 6.729], [0.714, 2.523, 8.039], [4.682, 3.587, 5.415], [3.867, 2.398, 7.758], [8.277, 8.973, 12.868], [2.227, 1.264, 12.482], [0.279, 1.008, 5.932], [8.943, 2.361, 9.315], [8.5, 8.645, 9.565], [3.622, 2.554, 6.138], [1.348, 7.211, 10.418], [4.867, 1.542, 11.953], [6.964, 8.7, 11.907], [6.201, 0.14, 6.464], [4.479, 6.776, 9.131], [1.313, 7.178, 12.053], [0.584, 1.401, 10.442], [4.22, 1.172, 8.784], [3.208, 0.983, 10.032], [7.399, 4.626, 5.527], [4.439, 8.884, 5.589], [8.222, 4.952, 7.974], [5.248, 6.187, 5.492], [5.694, 1.331, 9.471], [1.017, 6.368, 7.969], [5.783, 4.693, 5.91], [9.318, 7.638, 8.597], [0.573, 5.764, 12.432], [0.158, 4.458, 11.556], [3.648, 9.703, 12.001], [3.481, 0.755, 11.631], [10.183, 0.443, 12.672], [8.778, 4.847, 6.427], [6.51, 10.129, 11.32], [7.301, 9.563, 6.967], [8.658, 9.953, 6.188], [0.473, 3.11, 12.4], [2.891, 7.287, 12.511], [10.303, 7.266, 7.353], [7.472, 2.028, 11.426], [10.142, 0.188, 8.283], [4.367, 7.405, 7.658], [8.147, 3.156, 10.484], [7.586, 9.566, 8.569], [0.325, 8.695, 6.699], [10.347, 1.604, 9.05], [0.586, 2.57, 6.424], [9.077, 4.273, 11.198], [6.732, 8.081, 6.564], [9.479, 9.477, 10.575], [4.296, 7.869, 10.294], [8.726, 9.476, 24.57], [5.227, 6.753, 24.77], [1.727, 8.227, 26.156], [7.087, 8.234, 21.825], [3.468, 1.832, 26.579], [10.473, 0.391, 25.049], [5.22, 4.224, 24.573], [10.473, 5.64, 25.056], [7.064, 5.382, 22.932], [5.229, 8.227, 26.16], [4.761, 2.508, 21.615], [3.626, 9.805, 18.274], [6.974, 0.389, 25.057], [1.632, 3.692, 15.57], [6.972, 1.829, 26.585], [8.626, 2.379, 21.02], [10.477, 9.522, 26.523], [1.724, 6.753, 24.768], [10.244, 8.056, 21.846], [8.631, 4.025, 22.431], [1.723, 1.503, 24.764], [3.81, 7.84, 22.647], [8.721, 2.976, 26.16], [0.004, 1.482, 21.388], [3.645, 0.179, 22.835], [6.929, 2.916, 22.673], [6.647, 1.566, 21.216], [5.205, 0.127, 20.781], [1.721, 2.975, 26.157], [6.98, 9.523, 26.533], [10.229, 0.274, 22.959], [4.094, 4.186, 17.693], [3.476, 7.083, 26.579], [1.943, 2.55, 21.46], [3.415, 5.097, 22.894], [5.361, 4.278, 22.476], [0.309, 9.151, 19.859], [3.525, 6.625, 21.154], [10.473, 1.828, 26.581], [3.474, 5.64, 25.054], [8.726, 6.754, 24.769], [3.34, 1.076, 21.053], [1.568, 4.186, 22.528], [8.723, 1.506, 24.767], [8.253, 8.967, 17.491], [2.288, 8.257, 19.899], [3.479, 9.525, 26.531], [10.478, 7.081, 26.584], [1.485, 0.181, 20.579], [8.77, 9.372, 22.461], [5.232, 9.474, 24.574], [5.224, 1.502, 24.771], [7.179, 2.664, 14.13], [8.728, 8.227, 26.157], [6.974, 5.638, 25.058], [10.402, 5.516, 22.929], [10.384, 3.001, 22.768], [3.474, 0.389, 25.054], [6.964, 4.271, 26.534], [1.73, 9.474, 24.57], [8.983, 1.519, 16.811], [5.221, 2.977, 26.159], [7.032, 0.156, 22.753], [5.015, 5.412, 20.936], [5.114, 9.278, 22.377], [8.715, 4.226, 24.576], [6.978, 7.079, 26.585], [1.721, 4.224, 24.574], [8.971, 5.775, 18.636], [10.466, 4.271, 26.53], [3.47, 4.274, 26.531], [5.996, 3.105, 19.494], [8.532, 7.103, 17.219], [4.924, 1.18, 17.217], [3.634, 2.034, 19.165], [10.396, 1.882, 19.133], [4.918, 8.038, 20.366], [4.679, 8.042, 17.224], [1.867, 7.822, 17.204], [5.938, 3.365, 15.021], [8.4, 3.731, 18.344], [3.136, 7.888, 18.273], [9.314, 10.245, 20.725], [3.987, 9.937, 15.374], [7.221, 6.187, 19.538], [8.84, 2.052, 18.397], [10.437, 6.387, 21.26], [10.223, 7.124, 19.555], [7.29, 8.869, 19.125], [1.605, 5.717, 21.087], [4.487, 2.564, 14.707], [7.542, 1.093, 19.051], [0.454, 4.882, 15.788], [9.528, 4.428, 15.002], [6.611, 7.643, 20.182], [4.822, 9.92, 16.798], [3.472, 6.303, 18.857], [5.779, 4.998, 14.62], [0.097, 5.062, 17.551], [9.329, 5.078, 20.729], [6.295, 3.145, 16.808], [10.026, 9.574, 18.116], [1.004, 6.35, 15.155], [6.585, 9.712, 16.494], [4.89, 2.817, 18.2]]}, "structure_after_r2SCAN": {"cell_angstrom": [10.5, 10.5, 32.0], "elements": "O Si O O Si O O O Si O O O Si Si O O Si O O Si Si Si O O O O O O O Si Si O O Si O Si Si O Si O O O O O O O Si O O Si O Si O Si O Si O O O Si O O O Si O O Si Si O O O O O O Hf O O Hf O Hf O Hf O O Hf O O O O O O Hf O O Hf Hf O O Hf O Hf O O O O O O Hf Hf Hf O Hf O Hf Hf O Hf O O O O Hf O O O Hf Hf O O Hf O O O Hf O O Hf O O O Hf O O O O O O O O O O Tc O Tc O O O Tc Ge O O O O O Tc O Ge Tc O O O O O O O O Tc", "tags": "111010011110011110000000011011011100110100001000111110100110100100001011222122221211212122112121111122112111112221121122112212211222121112221221111111111111111111111111111111111", "positions_angstrom": [[0.401, 8.418, 12.567], [9.712, 9.46, 12.184], [5.98, 6.19, 9.273], [5.727, 4.44, 7.503], [4.114, 8.188, 11.855], [9.86, 3.636, 6.103], [4.069, 10.345, 7.842], [7.54, 7.863, 10.618], [0.713, 1.555, 12.033], [6.86, 3.902, 9.888], [5.617, 8.026, 12.523], [3.89, 1.062, 5.499], [5.192, 7.603, 6.287], [6.157, 1.176, 11.041], [0.952, 4.655, 10.133], [3.237, 5.724, 9.286], [1.633, 5.966, 9.42], [2.062, 2.992, 5.852], [9.553, 6.292, 6.261], [6.739, 4.906, 8.66], [4.602, 10.347, 6.296], [10.162, 10.208, 6.729], [0.714, 2.523, 8.039], [4.682, 3.587, 5.415], [3.867, 2.398, 7.758], [8.271, 9.005, 12.851], [2.23, 1.271, 12.492], [0.279, 1.008, 5.932], [8.944, 2.349, 9.353], [8.502, 8.647, 9.557], [3.622, 2.554, 6.138], [1.331, 7.218, 10.418], [4.866, 1.536, 11.969], [6.963, 8.709, 11.888], [6.201, 0.14, 6.464], [4.479, 6.776, 9.131], [1.313, 7.185, 12.048], [0.601, 1.398, 10.436], [4.22, 1.172, 8.784], [3.207, 0.995, 10.032], [7.399, 4.626, 5.527], [4.439, 8.884, 5.589], [8.222, 4.952, 7.974], [5.248, 6.187, 5.492], [5.691, 1.347, 9.475], [1.017, 6.368, 7.969], [5.783, 4.693, 5.91], [9.318, 7.638, 8.597], [0.584, 5.769, 12.447], [0.158, 4.469, 11.56], [3.639, 9.71, 11.991], [3.478, 0.762, 11.625], [10.185, 0.453, 12.669], [8.778, 4.847, 6.427], [6.511, 10.136, 11.295], [7.301, 9.563, 6.967], [8.658, 9.953, 6.188], [0.482, 3.115, 12.396], [2.893, 7.297, 12.496], [10.303, 7.266, 7.353], [7.446, 2.058, 11.47], [10.142, 0.188, 8.283], [4.367, 7.405, 7.658], [8.142, 3.161, 10.504], [7.586, 9.566, 8.569], [0.325, 8.695, 6.699], [10.347, 1.604, 9.05], [0.586, 2.57, 6.424], [9.072, 4.279, 11.222], [6.732, 8.081, 6.564], [9.482, 9.483, 10.567], [4.297, 7.886, 10.279], [8.499, 10.897, 24.63], [4.999, 8.174, 24.83], [1.5, 9.648, 26.216], [6.744, 9.692, 21.754], [3.241, 3.252, 26.639], [10.246, 1.812, 25.109], [4.992, 5.645, 24.633], [10.246, 7.061, 25.116], [6.842, 6.788, 22.981], [5.001, 9.648, 26.22], [4.592, 3.936, 21.526], [3.414, 11.064, 18.07], [6.747, 1.81, 25.117], [1.331, 4.222, 16.369], [6.745, 3.25, 26.644], [8.407, 3.766, 21.055], [10.249, 10.943, 26.583], [1.497, 8.174, 24.828], [9.991, 9.424, 21.91], [8.413, 5.424, 22.493], [1.496, 2.924, 24.824], [3.665, 9.285, 22.503], [8.493, 4.397, 26.22], [-0.191, 2.86, 21.443], [3.428, 1.655, 22.904], [6.709, 4.319, 22.724], [6.428, 2.926, 21.301], [4.979, 1.466, 20.872], [1.494, 4.396, 26.217], [6.752, 10.944, 26.593], [9.984, 1.662, 23.009], [3.707, 5.35, 17.426], [3.249, 8.504, 26.639], [1.757, 3.953, 21.508], [3.203, 6.501, 22.936], [5.144, 5.693, 22.522], [0.149, 10.506, 19.882], [3.316, 8.017, 21.084], [10.246, 3.249, 26.64], [3.247, 7.061, 25.114], [8.498, 8.174, 24.829], [3.14, 2.486, 21.084], [1.358, 5.594, 22.587], [8.496, 2.927, 24.827], [8.091, 10.363, 17.47], [2.088, 9.55, 19.732], [3.251, 10.946, 26.591], [10.25, 8.502, 26.644], [1.307, 1.546, 20.644], [8.558, 10.764, 22.49], [5.004, 10.895, 24.634], [4.997, 2.923, 24.83], [7.343, 3.198, 14.4], [8.5, 9.648, 26.217], [6.746, 7.059, 25.118], [10.174, 6.906, 22.985], [10.176, 4.395, 22.802], [3.246, 1.81, 25.114], [6.737, 5.692, 26.594], [1.503, 10.895, 24.63], [8.617, 2.699, 17.062], [4.993, 4.398, 26.219], [6.821, 1.563, 22.832], [4.832, 6.83, 20.977], [4.921, 10.752, 22.527], [8.488, 5.647, 24.636], [6.751, 8.5, 26.645], [1.494, 5.645, 24.634], [8.776, 7.176, 18.66], [10.239, 5.692, 26.59], [3.242, 5.695, 26.591], [5.616, 4.706, 19.294], [8.385, 8.504, 17.232], [4.489, 2.492, 16.822], [3.523, 3.182, 19.051], [10.129, 3.245, 19.228], [4.612, 9.269, 19.967], [4.505, 9.202, 17.134], [1.815, 8.988, 17.07], [6.208, 4.322, 14.924], [8.17, 5.095, 18.39], [3.049, 8.993, 18.186], [9.124, 11.618, 20.764], [3.734, 10.962, 15.248], [7.043, 7.603, 19.54], [8.527, 3.413, 18.588], [10.199, 7.76, 21.312], [10.009, 8.496, 19.614], [7.114, 10.281, 19.087], [1.379, 7.126, 21.156], [4.701, 3.939, 14.29], [7.13, 2.548, 19.237], [0.412, 5.629, 16.105], [9.497, 5.233, 15.27], [6.34, 9.062, 20.1], [4.532, 11.238, 16.667], [3.144, 7.407, 18.823], [6.631, 5.864, 14.431], [-0.064, 6.339, 17.703], [9.098, 6.452, 20.782], [6.119, 4.266, 16.78], [9.86, 10.907, 18.164], [1.307, 6.764, 15.228], [6.292, 11.012, 16.48], [4.637, 4.118, 18.041]]}, "run_times": ["melt and quench of 2 cells with the learned potential PET-MAD, 64 runs (177 atoms): 2,318 to 9,558 s each on 4 vCPUs (AMD EPYC, Intel Xeon).", "r²SCAN relaxation, 124 runs (177 atoms): 171 to 2,116 s each on 16 vCPUs (AMD EPYC, Intel Xeon).", "HSE06 single point, 3 runs (177 atoms): 938 to 993 s each on 16 vCPUs (AMD EPYC)."]}